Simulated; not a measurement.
{"formula": "FePt5", "space_group": "Amm2", "property": "plasma frequency and Fermi velocity", "method": {"name": "r²SCAN", "program": "The DFT code and BoltzTraP2 26.3.1", "known_error": "In our tests on 28 metals, its plasma frequencies missed the measured ones by 13% in the median and were mostly too high, most of all in the magnets Fe and FeSn, at 1.7 and 2.6 times the measured."}, "notes": ["BoltzTraP2 interpolated the bands from 987 irreducible k-points. The sums over the Fermi surface are at 300 K, without spin–orbit coupling. The plasma frequency is Drude's, unscreened. All electrons are taken to have one mean free path λ, which isn't calculated. Correlations that make electrons heavier are left out.", "These are the figures of the magnetic order that is given, and can change much with that order.", "The remaining notes are on the crystal's structure and ground state.", "r²SCAN puts the magnetic metals Cr, Fe and Co too low in energy beside many of their compounds, so one that has been made can seem unstable, most of all where that element is among its competing phases.", "r²SCAN can give a metal moments that are too large, or that the real one lacks, and can choose the wrong order."], "structure": {"cell": {"a": 4.589, "b": 2.755, "c": 14.221}, "sites": [["Fe", "2a", 0, 0, 0], ["Pt", "2a", 0, 0, 0.3384], ["Pt", "2a", 0, 0, 0.6581], ["Pt", "2b", 0.5, 0, 0.1129], ["Pt", "2b", 0.5, 0, 0.4475], ["Pt", "2b", 0.5, 0, 0.7799]], "relaxed_in": "r²SCAN", "starting_structure": "a calculated one from the Alexandria database"}, "values": {"plasma_frequency_eV": 5.64, "rms_fermi_velocity_1e5_m_per_s": 4.7, "resistivity_times_mean_free_path_1e-16_ohm_m2": 8.34, "lowest_plasma_frequency_eV": 4.4, "highest_plasma_frequency_eV": 7.2, "resistivity_times_mean_free_path_along_best_axis_1e-16_ohm_m2": 5.06, "resistivity_times_mean_free_path_along_worst_axis_1e-16_ohm_m2": 12.5, "spin_polarisation_of_current_percent": 19}, "ground_state": {"method": "r²SCAN", "program": "dft", "energy_above_hull_meV_per_atom": 91, "magnetic_order": "ferromagnetic"}, "notes_on_the_results": {"notes": ["The plasma frequency is 7.20 eV along b, 4.92 along c and 4.40 along a, with a root mean square of 5.64.", "The resistivity times λ is 5.06 × 10⁻¹⁶ Ω m² along b, 12.2 along a and 12.5 along c, with a harmonic mean of 8.34.", "The mean plasma frequency is 4.35 eV for the majority spin and 3.59 eV for the minority spin, which add in squares. In these sums the two spins have 0.33 and 0.50 states per eV and atom, with root-mean-square velocities of 5.72 and 3.86 × 10⁵ m/s. With one relaxation time, the current's spin polarisation is 19%, in favour of the majority spin.", "The remaining notes are on the crystal's structure and ground state.", "The crystal lies 91 meV per atom above another structure of this formula, one from OQMD in space group Cmmm."]}, "run_times": {"this_property": ["r²SCAN single point with band energies, 6 runs (6 atoms, 960 k-points, spin-polarised): from 19 s (bands at 159 k-points) to 37 s (bands at 493 k-points) on 16 vCPUs (AMD EPYC), summing to 3.0 min.", "BoltzTraP2, band interpolation and Boltzmann transport, 3 runs (6 atoms, 19 bands): from 33 s (375 irreducible k-points) to 34 s (159 irreducible k-points) on 4 vCPUs (Intel Xeon), summing to 1.7 min.", "Together these used 55 vCPU-minutes."]}}